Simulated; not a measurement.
{"formula": "NaCdPO4", "space_group": "Pnma", "property": "electronic permittivity and Born charges", "method": {"name": "HSE06 perturbation theory, with the ions held, on the structure from r²SCAN", "program": "dft", "known_error": "In our tests of HSE06 on 19 crystals without moments, the electronic permittivity was typically 2% from the measured one, and at worst 35% too low."}, "notes": ["The indices and the reflectance, at normal incidence, hold well below the gap and above the vibrations, and the polarisability is by Clausius and Mossotti's relation. A single permittivity is a mean over directions, and the single index and the reflectance follow from the mean electronic permittivity. The principal indices are listed lowest first, and the birefringence is their spread.", "Tensors have x along a and y in the plane of a and b, and a Born tensor is that of the atom at its site's listed position, with a row for each direction of the field. An element's sites are numbered in the structure's order.", "The structure's stability wasn't tested in HSE06.", "The remaining notes are on the crystal's structure and ground state.", "The gap in r²SCAN is typically 20 to 30% too narrow, by our tests."], "structure": {"cell": {"a": 10.86, "b": 6.512, "c": 5.042}, "sites": [["Na", "4a", 0, 0, 0], ["Cd", "4c", 0.2149, 0.25, 0.4825], ["P", "4c", 0.3975, 0.25, 0.9302], ["O", "4c", 0.0306, 0.25, 0.677], ["O", "4c", 0.3946, 0.25, 0.234], ["O", "8d", 0.1698, 0.5615, 0.3065]], "relaxed_in": "r²SCAN", "starting_structure": "a calculated one from the Materials Project"}, "values": {"electronic_permittivity": 2.68, "refractive_index": 1.64, "principal_refractive_indices": [1.619, 1.647, 1.648], "birefringence": 0.029, "reflectance_below_the_gap": 0.058, "electronic_polarisability_Å3_per_formula_unit": 7.65, "electronic_permittivity_tensor": [[2.71, 0, 0], [0, 2.72, 0], [0, 0, 2.62]], "born_charges_e": [{"site": "Na", "mean": 1.08, "tensor": [[1.02, -0.16, 0.02], [-0.12, 1.01, -0.06], [0.01, -0.03, 1.21]]}, {"site": "Cd", "mean": 2.45, "tensor": [[2.56, 0, -0.03], [0, 2.6, 0], [-0.02, 0, 2.2]]}, {"site": "P", "mean": 3.34, "tensor": [[3.44, 0, -0.24], [0, 3.3, 0], [0.27, 0, 3.29]]}, {"site": "O1", "mean": -1.7, "tensor": [[-2.62, 0, -0.28], [0, -1.19, 0], [-0.08, 0, -1.3]]}, {"site": "O2", "mean": -1.65, "tensor": [[-1.36, 0, 0.3], [0, -1.14, 0], [0.23, 0, -2.43]]}, {"site": "O3", "mean": -1.77, "tensor": [[-1.52, 0.4, 0.31], [0.47, -2.29, -0.12], [0.35, -0.09, -1.49]]}]}, "ground_state": {"method": "r²SCAN", "program": "dft", "energy_above_hull_meV_per_atom": 0, "magnetic_order": "none"}, "run_times": {"this_property": ["HSE06 single point (28 atoms, 8 k-points): 37 s on 16 vCPUs (Intel Xeon).", "HSE06 DFPT permittivity and Born charges with their ground state (28 atoms, 8 k-points, further k-points of its own for the field's response): 3.0 min on 16 vCPUs (Intel Xeon).", "Together these used 59 vCPU-minutes."]}}